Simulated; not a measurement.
{"formula": "CaPd2Au3", "space_group": "P6/mmm", "property": "plasma frequency and Fermi velocity", "method": {"name": "r²SCAN", "program": "The DFT code and BoltzTraP2 26.3.1", "known_error": "In our tests on 28 metals, its plasma frequencies missed the measured ones by 13% in the median and were mostly too high, most of all in the magnets Fe and FeSn, at 1.7 and 2.6 times the measured."}, "notes": ["BoltzTraP2 interpolated the bands from 152 irreducible k-points. The sums over the Fermi surface are at 300 K, without spin–orbit coupling. The plasma frequency is Drude's, unscreened. All electrons are taken to have one mean free path λ, which isn't calculated. Correlations that make electrons heavier are left out."], "structure": {"cell": {"a": 5.454, "c": 4.551}, "sites": [["Ca", "1a", 0, 0, 0], ["Pd", "2c", "1/3", "2/3", 0], ["Au", "3g", 0.5, 0, 0.5]], "relaxed_in": "r²SCAN", "starting_structure": "a calculated one, made by putting other elements into a structure from the Materials Project or the Crystallography Open Database and relaxing it with the learned potential PET-OMat"}, "values": {"plasma_frequency_eV": 5.33, "rms_fermi_velocity_1e5_m_per_s": 9.11, "resistivity_times_mean_free_path_1e-16_ohm_m2": 16.7, "lowest_plasma_frequency_eV": 5.04, "highest_plasma_frequency_eV": 5.47, "resistivity_times_mean_free_path_along_best_axis_1e-16_ohm_m2": 16.4, "resistivity_times_mean_free_path_along_worst_axis_1e-16_ohm_m2": 17.3}, "ground_state": {"method": "r²SCAN", "program": "dft", "energy_above_hull_meV_per_atom": 5, "magnetic_order": "none"}, "notes_on_the_results": {"notes": ["The plasma frequency is 5.47 eV in the ab plane and 5.04 along c, with a root mean square of 5.33. On their own k-mesh, these sums have 0.26 states per eV and atom at the Fermi level.", "The resistivity times λ is 16.4 × 10⁻¹⁶ Ω m² in the ab plane and 17.3 along c, with a harmonic mean of 16.7."]}, "run_times": {"this_property": ["r²SCAN single point with band energies, 2 runs (6 atoms, 441 k-points): 13 s (bands at 72 k-points) and 15 s (bands at 152 k-points) on 4 vCPUs (AMD EPYC).", "r²SCAN single point with band energies (6 atoms, 441 k-points, bands at 320 k-points): 9 s on 16 vCPUs (AMD EPYC).", "BoltzTraP2, band interpolation and Boltzmann transport, 2 runs (6 atoms, 3 bands): 9 s (72 irreducible k-points) and 10 s (152 irreducible k-points) on 4 vCPUs (AMD EPYC).", "Together these used 5.5 vCPU-minutes."]}}